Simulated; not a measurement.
{"formula": "C14H11CdClN4S", "space_group": "P-1", "property": "refractive index and optical absorption", "method": {"name": "r²SCAN+rVV10 by independent particles, moved to HSE06's gap, without excitons, local fields, phonons or spin–orbit coupling", "program": "dft", "known_error": "In our tests on 54 crystals with direct gaps over 1.2 eV, it missed the refractive index measured below the gap by 3% on average, while Abbe numbers were about a quarter too high, and absorption near the edge was often only half the measured."}, "notes": ["Local fields would lower the index and the absorption most for light polarised perpendicular to its chains.", "The onsets share the error of HSE06's gap. In our tests on 150 semiconductors to which it gave 1 to 4 eV, HSE06 missed the measured gap by 0.3 eV on average, and was up to about 1 eV too narrow in ionic ones.", "Coordinates of k are in the reciprocal axes of the conventional cell.", "The remaining notes are on the crystal's structure and ground state.", "The gap in r²SCAN+rVV10 is typically 20 to 30% too narrow, by our tests."], "structure": {"cell": {"a": 8.266, "b": 9.539, "c": 10.586, "alpha": 69.95, "beta": 66.72, "gamma": 87.59}, "sites": [["Cd", "2i", 0.2241, 0.117, 0.3883], ["C", "2i", 0.117, 0.0307, 0.1036], ["C", "2i", 0.1258, 0.3368, 0.8321], ["C", "2i", 0.1366, 0.4791, 0.7362], ["C", "2i", 0.1669, 0.1907, 0.0705], ["C", "2i", 0.1678, 0.3161, 0.9531], ["C", "2i", 0.1922, 0.6029, 0.7597], ["C", "2i", 0.2329, 0.5834, 0.8766], ["C", "2i", 0.2485, 0.3876, 0.1022], ["C", "2i", 0.3033, 0.4683, 0.175], ["C", "2i", 0.3477, 0.6237, 0.1239], ["C", "2i", 0.3537, 0.4402, 0.3828], ["C", "2i", 0.3746, 0.0306, 0.6585], ["C", "2i", 0.3943, 0.6855, 0.2071], ["C", "2i", 0.3967, 0.593, 0.34], ["N", "2i", 0.215, 0.2374, 0.1579], ["N", "2i", 0.2206, 0.4411, 0.975], ["N", "2i", 0.3088, 0.3794, 0.3037], ["N", "2i", 0.3179, 0.0889, 0.57], ["H", "2i", 0.0221, 1.0027, 0.8198], ["H", "2i", 0.0847, 0.239, 0.8177], ["H", "2i", 0.1023, 0.4986, 0.6433], ["H", "2i", 0.1386, 0.0098, 0.0036], ["H", "2i", 0.1947, 0.9592, 0.1574], ["H", "2i", 0.202, 0.716, 0.6842], ["H", "2i", 0.276, 0.6772, 0.8942], ["H", "2i", 0.3475, 0.6976, 0.0208], ["H", "2i", 0.3538, 0.3611, 0.4848], ["H", "2i", 0.4283, 0.8055, 0.1692], ["H", "2i", 0.429, 0.6386, 0.4088], ["S", "2i", 0.4506, 0.9517, 0.784], ["Cl", "2i", 0.1019, 0.8412, 0.464]], "relaxed_in": "r²SCAN+rVV10", "starting_structure": "a measured one from the Crystallography Open Database"}, "values": {"refractive_index_at_long_wavelengths": 1.92, "electronic_permittivity": 3.73, "refractive_index_at_589_nm": 2.04, "refractive_index_at_589_nm_by_polarisation": {"at 39° from a": 1.63, "nearly perpendicular to the ac plane": 2.04, "at 16° from c": 2.44}, "birefringence_at_long_wavelengths": 0.593, "birefringence_at_589_nm": 0.809, "abbe_number": 7.0, "onset_of_direct_absorption_at_1_per_μm_eV": 3.02, "onset_above_band_gap_eV": 0.05, "onset_of_direct_absorption_at_10_per_μm_eV": 3.06, "direct_absorption_at_589_nm_per_μm": 0, "efficiency_of_an_ideal_solar_cell_0.5_μm_thick_by_direct_absorption_percent": 4.3}, "ground_state": {"method": "r²SCAN+rVV10", "program": "dft", "energy_above_hull_meV_per_atom": 223, "magnetic_order": "none"}, "notes_on_the_results": {"notes": ["Every transition is moved up by 0.58 eV, which makes the least direct gap 3.02 eV, as in HSE06. The band gap in HSE06 is 2.97 eV, and without phonons nothing is absorbed between the two.", "The transition across r²SCAN+rVV10's least direct gap, at a point near k = (0.3, −0.5, 0.01), is weak: its Kane energy 2|p|²/m is 0.55 eV, as a mean over polarisations. The first transition at that point whose mean Kane energy is 1 eV or more lies 2.12 eV higher. But absorption is strong just above that gap, so the transition across the least direct gap doesn't describe the edge.", "Some polarisation reaches 1 per μm at 3.02 eV, and at 3.90 eV all of them do, a spread of 0.88 eV. The first polarisation lies at 19° from c and the last nearly perpendicular to the ac plane, 68° apart.", "Up to 10 eV, the mean ε₂, smoothed by 0.1 eV, has peaks of 5.8 at 3.2 eV, 3.3 at 5.3 eV and 4.6 at 6.2 eV.", "The mean indices, the absorption, its onsets and the efficiency are from n and k averaged over the three principal polarisations, whose permittivities are the eigenvalues of the complex tensor. The electronic permittivity is the mean of those eigenvalues in the static limit, and so needn't be the mean index squared.", "Sunlight (AM1.5G) offers 2.0 mA/cm² above the band gap of 2.97 eV, of which a film 500 nm thick on a mirror, with no reflection at its front, absorbs 1.7 by direct transitions. With only the radiative loss of a perfect absorber with that gap, a film's efficiency would be 4.3%."]}, "run_times": {"this_property": ["HSE06 single point with band energies (64 atoms, 12 k-points, bands at 7 k-points): 44 s on 32 vCPUs (AMD EPYC).", "r²SCAN+rVV10 single point with independent-particle optics (64 atoms, 36 k-points, 285 bands, k·p interpolation between the k-points): 80 s on 16 vCPUs (AMD EPYC).", "r²SCAN+rVV10 single point with independent-particle optics (64 atoms, 36 k-points, 1 k-point for the optics, 85 empty bands): 44 s on 16 vCPUs (AMD EPYC).", "Together these used 57 vCPU-minutes."]}}